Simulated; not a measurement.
{"formula": "La2Pd3CuZn4", "space_group": "P-4m2", "property": "relaxed structure and formation energy", "method": {"name": "r²SCAN", "program": "dft", "known_error": "On alloys and other crystals with few anions or none in our tests, it missed measured formation enthalpies by 0.05 eV per atom and volumes by 1.5% on average. Its competing phases and elements may have used any of our builds. Put on one zero, their energies agreed within 0.13 meV per atom in nine of ten, but about one magnetic run in fifty ended in another state."}, "notes": ["A learned potential took the relaxation's first steps, and DFT finished it. No distortion of lower symmetry was looked for, except any that an order of spins or orbitals brings, so the crystal may be unstable against one.", "The hull is built from a list of measured and predicted phases of these elements, in the same method. Most of those were relaxed by a learned potential and then loosely by DFT, which in a few left the potential's cell as it was.", "In our tests the cohesive energies of 22 transition metals missed by 0.4 eV per atom on average, and a compound carries its elements' errors in proportion.", "The states at the Fermi level are averaged over about 0.1 eV.", "A label such as Pd1 counts that element's sites, in the structure's order.", "The formation energy is relative to double hcp La, fcc Pd (ferromagnetic in r²SCAN, unlike the real metal; the moments lower that metal by about 10 meV per Pd atom), fcc Cu and hcp Zn.", "Our list of phases has no other structure of this formula, so none was compared."], "values": {"formation_energy_eV_per_atom": -0.563, "energy_above_hull_meV_per_atom": 43, "cohesive_energy_eV_per_atom": 3.56, "band_gap_eV": 0.0, "states_at_fermi_level_per_eV_per_atom": 0.54, "unenhanced_sommerfeld_coefficient_mJ_per_K2_per_mol_of_atoms": 1.28, "density_g_per_cm3": 8.0, "volume_Å3_per_atom": 19.14, "magnetic_order": "none", "dimensions_of_bonding": 3, "is_polar": false, "nearest_neighbours_Å": {"Cu–Zn": 2.49, "Pd–Zn": 2.49, "La–Pd": 3.28}, "neighbours": {"La": "6 Pd (2 at 3.28 and 4 at 3.32 Å), 2 Cu at 3.28 Å and 8 Zn (4 at 3.30 and 4 at 3.41 Å)", "Pd1": "4 Zn at 2.49 Å, 4 Cu at 3.06 Å and 4 La at 3.28 Å", "Pd2": "5 Zn (1 at 2.52 and 4 at 2.55 Å) and 4 La at 3.32 Å", "Cu": "4 Zn at 2.49 Å, 4 Pd at 3.06 Å and 4 La at 3.28 Å [distorted cuboctahedron]", "Zn1 and Zn2": "4 Pd at 2.55 Å, 4 Zn at 3.06 Å and 4 La at 3.41 Å [distorted cuboctahedron]", "Zn3": "3 Pd (2 at 2.49 and 1 at 2.52 Å), 2 Cu at 2.49 Å and 4 La at 3.30 Å"}, "lowest_mixture_of_other_formulas": [{"formula": "LaPd2Zn3", "space_group": "P6/mmm", "share_of_atoms": 0.467, "formation_energy_eV_per_atom": -0.64, "structure_is_by_analogy": true}, {"formula": "La3Pd4Zn4", "space_group": "Immm", "share_of_atoms": 0.397, "formation_energy_eV_per_atom": -0.721, "structure_is_from": "the Materials Project"}, {"formula": "LaCu13", "space_group": "Fm-3c", "share_of_atoms": 0.092, "formation_energy_eV_per_atom": -0.077, "structure_is_from": "the Materials Project"}, {"formula": "LaCu2Zn3", "space_group": "P6/mmm", "share_of_atoms": 0.044, "formation_energy_eV_per_atom": -0.313, "structure_is_by_analogy": true}], "energy_above_that_mixture_meV_per_atom": 43}, "structure": {"cell": {"a": 4.325, "c": 10.228}, "sites": [["La", "2g", 0, 0.5, 0.2417], ["Pd", "1a", 0, 0, 0], ["Pd", "2g", 0, 0.5, 0.6328], ["Cu", "1b", 0.5, 0.5, 0], ["Zn", "1c", 0.5, 0.5, 0.5], ["Zn", "1d", 0, 0, 0.5], ["Zn", "2g", 0, 0.5, 0.8791]], "relaxed_in": "r²SCAN", "before_relaxation": {"source": "a calculated one from the Alexandria database", "space_group": "P-4m2", "cell": {"a": 4.342, "c": 10.446}, "sites": [["La", "2g", 0, 0.5, 0.2448], ["Pd", "1a", 0, 0, 0], ["Pd", "2g", 0, 0.5, 0.6346], ["Cu", "1b", 0.5, 0.5, 0], ["Zn", "1c", 0.5, 0.5, 0.5], ["Zn", "1d", 0, 0, 0.5], ["Zn", "2g", 0, 0.5, 0.8765]]}}, "notes_on_the_results": {"notes": ["No lower state came from starting with parallel or opposed spins."]}, "run_times": {"relaxation_and_ground_state": ["The learned potential PET-MAD, first guess at the structure, which DFT may not use (10 atoms): 12 s on 4 vCPUs (AMD EPYC).", "r²SCAN single point, 8 runs (10 atoms): from 12 s (192 k-points, light settings) to 47 s (192 k-points, spin-polarised, light settings) on 4 vCPUs (AMD EPYC), summing to 3.3 min.", "r²SCAN single point, 4 runs (20 atoms, spin-polarised, light settings): from 18 s to 34 s (both of those: 98 k-points) on 16 vCPUs (AMD EPYC), summing to 1.7 min.", "r²SCAN relaxation (10 atoms, 196 k-points, 6 steps): 30 s on 4 vCPUs (AMD EPYC).", "r²SCAN single point with band energies (10 atoms, 256 k-points, bands at 126 k-points): 18 s on 16 vCPUs (AMD EPYC).", "Together these used 48 vCPU-minutes."]}}